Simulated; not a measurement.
{"formula": "AlPS4", "space_group": "P222", "property": "surface energy and band edges", "of": {"face": "(0 0 1)", "terminations": ["2 S, with AlP at 1.10 Å and 2 S at 2.21 Å beneath it as cut", "2 S, with AlP at 1.13 Å and 2 S at 2.25 Å beneath it as cut"]}, "method": {"name": "r²SCAN+rVV10 on a slab, with HSE06 for the band edges that are marked so", "program": "dft", "known_error": "In our tests on ten faces, ionisation energies were on average 0.4 eV off in HSE06 and 0.8 in r²SCAN, and up to 1.1 and 1.7 too low (MgO), and seven faces' affinities 0.3 and 0.4 eV off on average, and up to 0.9 and 1.2; the surface energy is untested."}, "notes": ["Layers, chains or molecules can stay where the learned potential left them, with forces under the limit, so the outer atoms' moves are unsure.", "The cut breaks no bond between nearest neighbours.", "The slab's two sides differ, so its energy and stress are their means, and any pair of numbers is in the order of the terminations.", "The slab is bare and stoichiometric. A learned potential (PET-OMat) chose its cut and starting positions, from which r²SCAN+rVV10 relaxed it, with its middle held. A reconstruction may have been missed.", "The remaining notes are on the crystal's structure and ground state.", "A real form can lie above another if it is made at high pressure or temperature. DFT can also misrank two forms, as r²SCAN puts rutile above anatase, and hcp Co above bcc.", "The gap in r²SCAN+rVV10 is typically 20 to 30% too narrow, by our tests."], "caution": "The crystal's structure or ground state is in some doubt; see the notes after the results.", "values": {"mean_surface_energy_J_per_m2": 0.11, "ionisation_energy_eV": [6.36, 6.23], "electron_affinity_eV": [3.5, 3.37], "ionisation_energy_hse06_eV": [6.81, 6.69], "electron_affinity_hse06_eV": [3.14, 3.01], "mean_tensile_surface_stress_averaged_over_directions_N_per_m": 0.1, "outer_atoms_move_out_from_slab_middle_A": [{"S": 0.07}, {"S": 0.04}]}, "structure": {"cell": {"a": 5.639, "b": 5.643, "c": 9.51}, "sites": [["Al", "1a", 0, 0, 0], ["Al", "1f", 0.5, 0, 0.5], ["P", "1b", 0.5, 0, 0], ["P", "1h", 0.5, 0.5, 0.5], ["S", "4u", 0.275, 0.2076, 0.8816], ["S", "4u", 0.2889, 0.2761, 0.3838]], "relaxed_in": "r²SCAN+rVV10", "starting_structure": "a measured one from the Crystallography Open Database", "slab": {"atoms": 36, "thickness_A": 28.5, "surface_cell": {"a": 5.64, "b": 5.64, "gamma": 90.0}}}, "ground_state": {"method": "r²SCAN+rVV10", "program": "dft", "energy_above_hull_meV_per_atom": 23, "magnetic_order": "none"}, "notes_on_the_results": {"notes": ["The remaining notes are on the crystal's structure and ground state.", "Its volume ends 5% larger than in the measured structure from which it began, which is beyond the usual error.", "The crystal lies 23 meV per atom above another structure of this formula, one built by analogy with a form of GaPS₄, in space group P2_1/c."]}, "run_times": {"this_property": ["The learned potential PET-OMat, first guess at the structure, which DFT may not use (12 atoms): 9 s on 4 vCPUs (AMD EPYC).", "The learned potential PET-OMat, screening and relaxations of candidate slabs (at most 128 atoms, 12 faces): 9.7 min on 16 vCPUs (AMD EPYC).", "r²SCAN+rVV10 single point, 3 runs (16 k-points, cell with vacuum): from 10 s (24 atoms) to 15 s (36 atoms) on 16 vCPUs (AMD EPYC), summing to 38 s.", "r²SCAN+rVV10 single point, 2 runs: 8 s (12 atoms, 48 k-points) and 12 s (24 atoms, 9 k-points, cell with vacuum) on 4 vCPUs (AMD EPYC).", "r²SCAN+rVV10 relaxation in a fixed cell, 2 runs (9 k-points, cell with vacuum): 13 s (36 atoms, 2 steps) and 16 s (24 atoms, 6 steps) on 16 vCPUs (AMD EPYC).", "r²SCAN+rVV10 single point with band energies (36 atoms, 16 k-points, bands at 38 k-points, cell with vacuum): 52 s on 16 vCPUs (AMD EPYC).", "r²SCAN+rVV10 single point with band energies, 2 runs (12 atoms, bands at 1 k-point): 7 s (24 k-points) and 8 s (32 k-points) on 4 vCPUs (AMD EPYC).", "HSE06 single point with band energies (12 atoms, 32 k-points, bands at 2 k-points): 19 s on 16 vCPUs (AMD EPYC).", "HSE06 single point (24 atoms, 9 k-points, cell with vacuum): 23 s on 16 vCPUs (AMD EPYC).", "Together these used 3.4 vCPU-hours."]}}